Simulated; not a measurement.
{"material": "W(110) on Ta₂O₅(100) (B-type pentoxide structure)", "family": "metal films on oxides and halides", "design": {"metal": "W(110)", "substrate": "Ta2O5(100)"}, "interface": "W(110) on Ta₂O₅(100) (B-type pentoxide structure)", "metal_structure": "bcc", "model": "A clean film on a clean face, at 0 K. It is strained to a common cell with at least six of its atoms to a layer, and never to a smaller one or a multiple of that, even where the two lattices match, so it usually meets the face at many different sites. The work of adhesion is the work to part them, or twice the metal's surface energy if that is less. The contact angle follows from it by the Young–Dupré equation.", "method": "r²SCAN+rVV10 with PAW at 450 eV, in the DFT code. The learned potential PET-MAD searched for the face's reconstruction and the film's placing, and DFT relaxed the lowest that it found, with the ceramic's lower half held and the film's outer layers rigid. There is no dipole correction. Each material's crystal and surface energy, and an insulator's band edges, were calculated once beforehand, and aren't among this design's timed runs.", "check_against_measurements": {"summary": "The work of adhesion was compared with published wetting, mostly read at second hand (Harding 1970, Ogino 1973, Li 1992, Gladkikh 2015, and others). Nearly all is of liquid drops, whose works were divided by 0.78, the median ratio of the liquids' measured tensions to the calculated surface energies. On 46 pairs, changes were 0.73 J/m² off, against 0.84 for predicting none, but changes of substrate alone were no better than predicting none, and Fe, Co and Ni on silica came out about 1 J/m² too low. So the least change is supported only for a change of metal. A single contact angle, fitted to all pairs, does better, at 0.60. Pairs that reacted in the laboratory were left out, though some are allowed here, such as Ti on MgO. The angle was not scored, and the height and the barrier are unchecked. Three pairs that were found later, on Y₂O₃ and BaTiO₃, were missed by 0.4 to 0.6 J/m², and leave those figures nearly as they are. Only 16 of the listed crystals were compared, so the rest are unchecked, as are films of Sb, Bi and compounds.", "properties": {"work of adhesion": {"bar": "missed, with an error in a change of 0.73 J/m² where at most 0.45 was allowed, and 73% of signs right where 80% were needed", "least_change_taken_as_resolved": "0.8 J/m²"}}, "failed": {"a work of adhesion's change between two substrates": "an error in a change of 0.68 J/m², against a bar of 0.45 and 0.60 for predicting no change"}}, "warnings": ["There is no Hubbard U, and no spin unless the metal is a magnet, so electrons that pass to the oxide's cations are poorly described."], "work_of_adhesion_J_per_m2": 1.97, "work_to_part_J_per_m2": 1.97, "work_to_part_before_sides_relax_J_per_m2": 3.15, "work_to_part_by_PET_MAD_J_per_m2": 1.25, "given_back_as_sides_relax_J_per_m2": {"film": 0.16, "ceramic": 1.02}, "contact_angle_degrees": 120, "metal_surface_energy_J_per_m2": 3.91, "ceramic_surface_energy_mean_of_both_faces_J_per_m2": 1.26, "first_layer_above_highest_ceramic_atom_angstrom": 1.62, "first_layer_to_nearest_ceramic_atom": {"W–O": {"least_angstrom": 2.06, "mean_angstrom": 2.26, "film_atoms": 11, "film_atoms_near_the_least": 10, "near_means_within_angstrom": 0.35}, "W–Ta": {"least_angstrom": 2.91, "mean_angstrom": 3.09, "film_atoms": 11, "film_atoms_near_the_least": 10, "near_means_within_angstrom": 0.35}}, "in_the_top_angstrom_of_a_cell_of_the_bare_face": "4 O and 2 Ta", "area_angstrom2": 80.1, "film_principal_strains": [0.0515, -0.0196], "angle_as_laid_between_film_shortest_in_plane_bond_and_face_shortest_repeat_degrees": 10.7, "k_mesh": [5, 2, 1], "electron_barrier_with_HSE06_edges_eV": 1.24, "ceramic_HSE06_gap_on_its_mesh_eV": 4.79, "barrier_range_over_the_middle_atoms_eV": 0.56, "barrier_definition": "The bulk's HSE06 conduction edge, lined up on the electrostatic potential at the slab's middle atoms, less the slab's r²SCAN+rVV10 Fermi level. The range is the span of those atoms' line-ups. That span is between single sites of a thin, relaxed slab, and isn't the mean's error. In 173 test designs the innermost atoms alone moved the mean by at most about 0.25 eV.", "bulk_HSE06_and_r2SCAN_edges_seconds_on_16_CPUs": 100, "crystals": ["Ta₂O₅ is indexed in C2/c, with a = 12.782 Å, b = 4.846 Å, c = 5.512 Å, β = 104.2°, as DFT relaxed it. It started from the Crystallography Open Database's entry 1528678, of Nb2O5, which PET-MAD relaxed first."], "structure_relaxed_by_PET_MAD": {"cell_angstrom": [[0.0, 5.512, 0.0], [-14.537, 0.0, 0.0], [0.0, 0.0, 30.969]], "elements": ["O", "O", "O", "O", "O", "O", "Ta", "Ta", "Ta", "Ta", "Ta", "Ta", "O", "O", "O", "O", "O", "O", "O", "O", "O", "O", "O", "O", "O", "O", "O", "O", "O", "O", "Ta", "Ta", "Ta", "Ta", "Ta", "Ta", "O", "O", "O", "O", "O", "O", "O", "O", "O", "O", "O", "O", "Ta", "Ta", "Ta", "Ta", "Ta", "Ta", "O", "O", "O", "O", "O", "O", "O", "O", "O", "O", "O", "O", "O", "O", "O", "O", "O", "O", "Ta", "Ta", "Ta", "Ta", "Ta", "Ta", "O", "O", "O", "O", "O", "O", "W", "W", "W", "W", "W", "W", "W", "W", "W", "W", "W", "W", "W", "W", "W", "W", "W", "W", "W", "W", "W", "W", "W", "W", "W", "W", "W", "W", "W", "W", "W", "W", "W", "W", "W", "W", "W", "W", "W", "W", "W", "W", "W", "W"], "positions_angstrom": [[-9.545, 0.429, 5.5], [-4.699, 0.429, 5.5], [-14.391, 0.429, 5.5], [-4.989, 3.185, 5.5], [-0.143, 3.185, 5.5], [-9.835, 3.185, 5.5], [-8.612, 4.433, 6.303], [-3.766, 4.433, 6.303], [-13.458, 4.433, 6.303], [-5.924, 1.677, 6.302], [-1.078, 1.677, 6.302], [-10.769, 1.677, 6.302], [-7.401, 2.927, 6.341], [-2.555, 2.927, 6.341], [-12.247, 2.927, 6.341], [-7.133, 0.17, 6.339], [-2.287, 0.17, 6.339], [-11.979, 0.17, 6.339], [-9.205, 4.53, 8.094], [-4.359, 4.53, 8.094], [-14.05, 4.53, 8.094], [-5.333, 1.773, 8.094], [-0.487, 1.773, 8.094], [-10.179, 1.773, 8.094], [-6.991, 3.645, 9.439], [-2.145, 3.645, 9.439], [-11.836, 3.645, 9.439], [-7.547, 0.889, 9.439], [-2.701, 0.889, 9.439], [-12.393, 0.889, 9.439], [-6.042, 2.117, 9.828], [-1.196, 2.117, 9.828], [-10.888, 2.117, 9.828], [-8.495, 4.873, 9.827], [-3.649, 4.873, 9.827], [-13.341, 4.873, 9.827], [-5.196, 0.32, 10.637], [-0.35, 0.32, 10.637], [-10.042, 0.32, 10.637], [-9.341, 3.076, 10.637], [-4.496, 3.076, 10.637], [-14.187, 3.076, 10.637], [-6.918, 2.008, 11.783], [-2.06, 2.0, 11.786], [-11.771, 1.999, 11.765], [-7.616, 4.752, 11.785], [-2.764, 4.761, 11.774], [-12.47, 4.771, 11.767], [-6.049, 0.205, 12.502], [-1.212, 0.197, 12.531], [-10.911, 0.208, 12.578], [-8.464, 2.969, 12.603], [-3.607, 2.969, 12.597], [-13.313, 2.953, 12.5], [-5.131, 4.192, 12.964], [-0.269, 4.188, 12.968], [-9.992, 4.175, 12.953], [-9.409, 1.425, 12.934], [-4.556, 1.426, 12.946], [-14.249, 1.432, 12.96], [-7.915, 3.213, 14.422], [-2.964, 3.282, 14.348], [-12.579, 3.359, 14.262], [-6.782, 0.561, 14.298], [-1.866, 0.414, 14.363], [-11.522, 0.604, 14.363], [-9.229, 5.24, 15.473], [-5.045, 4.602, 15.848], [-14.206, 4.827, 16.559], [-4.511, 1.706, 15.678], [-0.208, 2.138, 15.624], [-9.898, 2.384, 16.477], [-8.475, 3.628, 16.247], [-3.728, 3.374, 16.168], [-13.246, 3.228, 16.007], [-6.074, 0.783, 15.994], [-1.117, 0.51, 16.08], [-10.752, 0.573, 16.148], [-6.993, 2.42, 16.772], [-2.331, 1.498, 17.182], [-12.395, 1.706, 16.734], [-7.351, 5.25, 17.18], [-2.154, 4.353, 16.724], [-11.685, 4.489, 16.669], [-12.8, 7.373, 18.769], [-11.376, 4.759, 18.728], [-9.976, 7.788, 18.712], [-15.394, 7.029, 18.891], [-14.108, 4.48, 18.763], [-18.119, 6.523, 18.819], [-16.752, 4.027, 18.79], [-20.649, 5.716, 18.936], [-19.325, 8.883, 18.997], [-23.325, 5.304, 18.808], [-21.949, 8.222, 18.873], [-12.08, 8.855, 20.96], [-10.77, 6.354, 20.972], [-9.447, 3.83, 20.99], [-14.729, 8.43, 21.006], [-13.388, 5.866, 20.98], [-17.373, 7.891, 21.037], [-16.05, 5.411, 20.992], [-20.027, 7.343, 21.081], [-18.671, 4.889, 21.061], [-22.669, 6.832, 21.026], [-21.368, 4.323, 21.059], [-12.748, 7.369, 23.233], [-11.427, 4.864, 23.233], [-10.105, 7.87, 23.233], [-15.392, 6.868, 23.233], [-14.07, 4.363, 23.233], [-18.035, 6.367, 23.233], [-16.713, 3.862, 23.233], [-20.678, 5.866, 23.233], [-19.356, 8.873, 23.233], [-23.321, 5.365, 23.233], [-21.999, 8.372, 23.233], [-12.088, 8.873, 25.469], [-10.766, 6.367, 25.469], [-9.444, 3.862, 25.469], [-14.731, 8.372, 25.469], [-13.409, 5.866, 25.469], [-17.374, 7.87, 25.469], [-16.052, 5.365, 25.469], [-20.017, 7.369, 25.469], [-18.695, 4.864, 25.469], [-22.66, 6.868, 25.469], [-21.339, 4.363, 25.469]]}, "structure_relaxed_by_DFT": {"cell_angstrom": [[0.0, 5.512, 0.0], [-14.537, 0.0, 0.0], [0.0, 0.0, 30.969]], "elements": ["O", "O", "O", "O", "O", "O", "Ta", "Ta", "Ta", "Ta", "Ta", "Ta", "O", "O", "O", "O", "O", "O", "O", "O", "O", "O", "O", "O", "O", "O", "O", "O", "O", "O", "Ta", "Ta", "Ta", "Ta", "Ta", "Ta", "O", "O", "O", "O", "O", "O", "O", "O", "O", "O", "O", "O", "Ta", "Ta", "Ta", "Ta", "Ta", "Ta", "O", "O", "O", "O", "O", "O", "O", "O", "O", "O", "O", "O", "O", "O", "O", "O", "O", "O", "Ta", "Ta", "Ta", "Ta", "Ta", "Ta", "O", "O", "O", "O", "O", "O", "W", "W", "W", "W", "W", "W", "W", "W", "W", "W", "W", "W", "W", "W", "W", "W", "W", "W", "W", "W", "W", "W", "W", "W", "W", "W", "W", "W", "W", "W", "W", "W", "W", "W", "W", "W", "W", "W", "W", "W", "W", "W", "W", "W"], "positions_angstrom": [[-9.545, 0.429, 5.5], [-4.699, 0.429, 5.5], [-14.391, 0.429, 5.5], [-4.989, 3.185, 5.5], [-0.143, 3.185, 5.5], [-9.835, 3.185, 5.5], [-8.612, 4.433, 6.303], [-3.766, 4.433, 6.303], [-13.458, 4.433, 6.303], [-5.924, 1.677, 6.302], [-1.078, 1.677, 6.302], [-10.769, 1.677, 6.302], [-7.401, 2.927, 6.341], [-2.555, 2.927, 6.341], [-12.247, 2.927, 6.341], [-7.133, 0.17, 6.339], [-2.287, 0.17, 6.339], [-11.979, 0.17, 6.339], [-9.205, 4.53, 8.094], [-4.359, 4.53, 8.094], [-14.05, 4.53, 8.094], [-5.333, 1.773, 8.094], [-0.487, 1.773, 8.094], [-10.179, 1.773, 8.094], [-6.991, 3.645, 9.439], [-2.145, 3.645, 9.439], [-11.836, 3.645, 9.439], [-7.547, 0.889, 9.439], [-2.701, 0.889, 9.439], [-12.393, 0.889, 9.439], [-6.042, 2.117, 9.828], [-1.196, 2.117, 9.828], [-10.888, 2.117, 9.828], [-8.495, 4.873, 9.827], [-3.649, 4.873, 9.827], [-13.341, 4.873, 9.827], [-5.196, 0.32, 10.637], [-0.35, 0.32, 10.637], [-10.042, 0.32, 10.637], [-9.341, 3.076, 10.637], [-4.496, 3.076, 10.637], [-14.187, 3.076, 10.637], [-6.917, 2.018, 11.762], [-2.057, 2.007, 11.759], [-11.773, 2.005, 11.74], [-7.617, 4.761, 11.762], [-2.763, 4.771, 11.753], [-12.476, 4.78, 11.74], [-6.068, 0.221, 12.531], [-1.227, 0.216, 12.569], [-10.928, 0.224, 12.593], [-8.463, 2.985, 12.604], [-3.6, 2.981, 12.582], [-13.309, 2.969, 12.493], [-5.131, 4.203, 12.95], [-0.257, 4.206, 12.97], [-10.002, 4.182, 12.911], [-9.424, 1.446, 12.929], [-4.556, 1.438, 12.93], [-14.248, 1.442, 12.937], [-7.895, 3.272, 14.386], [-2.905, 3.311, 14.297], [-12.509, 3.379, 14.204], [-6.82, 0.586, 14.278], [-1.872, 0.451, 14.357], [-11.579, 0.618, 14.34], [-9.291, 5.247, 15.3], [-5.043, 4.688, 15.737], [-14.174, 4.808, 16.515], [-4.524, 1.793, 15.583], [-0.181, 2.154, 15.554], [-9.864, 2.365, 16.486], [-8.51, 3.727, 16.213], [-3.749, 3.462, 16.079], [-13.216, 3.232, 15.929], [-6.074, 0.891, 15.976], [-1.067, 0.523, 16.095], [-10.742, 0.589, 16.125], [-7.037, 2.476, 16.695], [-2.337, 1.513, 17.135], [-12.397, 1.711, 16.674], [-7.374, 5.258, 17.065], [-2.127, 4.348, 16.648], [-11.672, 4.482, 16.611], [-12.743, 7.363, 18.7], [-11.374, 4.773, 18.66], [-9.99, 7.798, 18.681], [-15.391, 7.007, 18.825], [-14.089, 4.462, 18.692], [-18.099, 6.474, 18.737], [-16.71, 4.014, 18.706], [-20.642, 5.67, 18.817], [-19.289, 8.859, 18.89], [-23.306, 5.288, 18.743], [-21.899, 8.214, 18.83], [-12.064, 8.85, 20.89], [-10.74, 6.334, 20.898], [-9.432, 3.812, 20.91], [-14.699, 8.405, 20.928], [-13.377, 5.858, 20.903], [-17.349, 7.855, 20.955], [-16.03, 5.384, 20.92], [-19.999, 7.318, 20.986], [-18.662, 4.862, 20.959], [-22.638, 6.81, 20.943], [-21.339, 4.306, 20.978], [-12.726, 7.348, 23.145], [-11.404, 4.843, 23.145], [-10.082, 7.85, 23.145], [-15.369, 6.847, 23.145], [-14.047, 4.342, 23.145], [-18.012, 6.346, 23.145], [-16.69, 3.841, 23.145], [-20.655, 5.845, 23.145], [-19.333, 8.852, 23.145], [-23.298, 5.344, 23.145], [-21.976, 8.351, 23.145], [-12.065, 8.852, 25.38], [-10.743, 6.346, 25.38], [-9.422, 3.841, 25.38], [-14.708, 8.351, 25.38], [-13.386, 5.845, 25.38], [-17.351, 7.85, 25.38], [-16.029, 5.344, 25.38], [-19.994, 7.348, 25.38], [-18.672, 4.843, 25.38], [-22.637, 6.847, 25.38], [-21.316, 4.342, 25.38]]}, "notes_on_the_results": {"warnings": ["The ceramic's top, from which the height is taken, is at its highest O, and 0.25 Å above the bare face's. Of the atoms in its outer 1 Å, 4 of 12 O have risen by 0.18 to 0.47 Å, 1 of 6 Ta has risen by 0.13 Å, 8 of 12 O have sunk by 0.19 to 0.74 Å and 2 of 6 Ta have sunk by 0.10 to 0.15 Å. The rest have kept their heights within 0.1 Å."]}, "run_times": ["search of a film's placings with PET-MAD (128 atoms): 115 s on 16 vCPUs (AMD EPYC).", "r²SCAN+rVV10 relaxation of a slab, 5 runs (44 to 128 atoms): 33 to 494 s each on 16 vCPUs (AMD EPYC, Intel Xeon).", "r²SCAN+rVV10 levels of a slab (128 atoms): 90 s on 16 vCPUs (AMD EPYC)."]}